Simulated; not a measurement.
{"formula": "Pt", "space_group": "R-3m", "property": "orbital make-up of the electronic states", "method": {"name": "r²SCAN, with Löwdin's projections of the states", "program": "our DFT code", "known_error": "In our tests on 61 crystals, our DFT code and VASP agreed within 0.05 eV on a centre and 1 point on a share nine times in ten, but another choice of orbitals often changes a share by 10 to 60% of itself, and typically moves a centre by 0.1 eV, or by 0.3 for an early metal's d and 0.7 for a metal's p."}, "notes": ["Our DFT code projects the states on free atoms' orbitals, made orthogonal by Löwdin's method, and our own script averages over energy, so counts and shares are approximate.", "A shell's centre is the mean energy of the middle 80% of its filled states, over all its element's atoms, and its marks are the means around their 10% and 90% points. Its count includes its share of the bonds, so a formally empty shell has one too.", "Energies are from the Fermi level, and states are counted down to −12 eV. A shell may have gaps between its marks, so its centre is a mean and needn't be a level. Weight in a distant band can pull a mark far out, and the centre too.", "Densities of states are of both spins, and are converged to about 5%, except beside narrow peaks and in dips. Those at the Fermi level are averaged over about 0.1 eV, so beside a steep edge they take in its tail.", "The rest of the states lies in shells that aren't named, such as most elements' outer s, or in no orbital, as between the atoms. Most metals' empty p shells aren't projected on, so their neighbours' counts and shares take in part of that weight.", "These states are calculated without spin–orbit coupling, which would split Pt 5d."], "caution": "The crystal's structure or ground state is in some doubt; see the notes after the results.", "structure": {"cell": {"a": 2.75, "c": 21.107}, "sites": [["Pt", "3a", 0, 0, 0], ["Pt", "6c", 0, 0, 0.2227]], "relaxed_in": "r²SCAN", "starting_structure": "a calculated one from the Open Quantum Materials Database"}, "values": {"filled_shells": {"Pt 5d": {"electrons_per_atom": 8.9, "centre_eV": -3.38, "lower_mark_eV": -6.2, "upper_mark_eV": -0.6}}, "states_at_the_fermi_level_per_eV_per_atom": 1.67, "mean_states_per_eV_per_atom_in_ranges_from_the_fermi_level": {"−1.5 to 0 eV": 1.38, "−0.3 to 0 eV": 1.79, "0 to 0.3 eV": 1.65, "0 to 1.5 eV": 0.58}, "shares_at_the_fermi_level_percent": {"Pt 5d": 96, "the rest": 4}, "states_at_the_fermi_level_per_eV_per_atom_of_its_element": {"Pt 5d": 1.6}}, "ground_state": {"method": "r²SCAN", "program": "our DFT code", "energy_above_hull_meV_per_atom": 44, "magnetic_order": "none"}, "notes_on_the_results": {"notes": ["Within 1.5 eV of the Fermi level the density of states, per eV and atom and averaged over about 0.1 eV, is highest (1.86) at −0.15 eV. Within 1.5 eV of the Fermi level it is lowest (0.27) at +0.95 eV.", "The remaining notes are on the crystal's structure and ground state.", "Another structure of this formula, a measured one (COD 4334349) in space group Fm-3m, lies 42 meV per atom below the crystal."]}, "run_times": {"this_property": ["Our DFT code, r²SCAN single point with density of states (3 atoms, 15×15×15 k-mesh, 28×28×28 k-mesh for the density of states): 13 s on 16 vCPUs (AMD EPYC)."]}}